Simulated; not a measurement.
{"formula": "Ba2NiPt4Sn3", "space_group": "P-4m2", "property": "orbital make-up of the electronic states", "method": {"name": "r²SCAN, with Löwdin's projections of the states", "program": "our DFT code", "known_error": "In our tests on 61 crystals, our DFT code and VASP agreed within 0.05 eV on a centre and 1 point on a share nine times in ten, but another choice of orbitals often changes a share by 10 to 60% of itself, and typically moves a centre by 0.1 eV, or by 0.3 for an early metal's d and 0.7 for a metal's p."}, "notes": ["Our DFT code projects the states on free atoms' orbitals, made orthogonal by Löwdin's method, and our own script averages over energy, so counts and shares are approximate.", "A shell's centre is the mean energy of the middle 80% of its filled states, over all its element's atoms, and its marks are the means around their 10% and 90% points. Its count includes its share of the bonds, so a formally empty shell has one too.", "Energies are from the Fermi level, and states are counted down to −12 eV, or −17 for Ba 5p, Sn 5s and Sn 5p. A shell may have gaps between its marks, so its centre is a mean and needn't be a level. Weight in a distant band can pull a mark far out, and the centre too.", "Densities of states are of both spins, and are converged to about 5%, except beside narrow peaks and in dips. Those at the Fermi level are averaged over about 0.1 eV, so beside a steep edge they take in its tail.", "The rest of the states lies in shells that aren't named, such as most elements' outer s, or in no orbital, as between the atoms. Most metals' empty p shells aren't projected on, so their neighbours' counts and shares take in part of that weight.", "The empty d shell of Ba is projected on for the shares, and not for the counts.", "The d shell of Ba is wide enough to take in part of the neighbours' states, so its weight at the Fermi level can be too high.", "These states are calculated without spin–orbit coupling, which would split Ba 5p, Pt 5d and Sn 5p.", "The remaining notes are on the crystal's structure and ground state.", "r²SCAN can give a metal moments that are too large, or that the real one lacks, and can choose the wrong order."], "caution": "The crystal's structure or ground state is in some doubt; see the notes after the results.", "structure": {"cell": {"a": 4.673, "c": 10.65}, "sites": [["Ba", "2g", 0, 0.5, 0.2445], ["Ni", "1a", 0, 0, 0], ["Pt", "1c", 0.5, 0.5, 0.5], ["Pt", "1d", 0, 0, 0.5], ["Pt", "2g", 0, 0.5, 0.8804], ["Sn", "1b", 0.5, 0.5, 0], ["Sn", "2g", 0, 0.5, 0.6246]], "relaxed_in": "r²SCAN", "starting_structure": "a calculated one from the Alexandria database"}, "values": {"filled_shells": {"Ba 5p": {"electrons_per_atom": 6.0, "centre_eV": -13.33, "lower_mark_eV": -13.5, "upper_mark_eV": -12.4}, "Ni 3d": {"electrons_per_atom": 8.8, "centre_eV": -1.81, "lower_mark_eV": -3.5, "upper_mark_eV": -0.6}, "Pt 5d": {"electrons_per_atom": 9.2, "centre_eV": -3.2, "lower_mark_eV": -4.5, "upper_mark_eV": -1.7}, "Sn 5s": {"electrons_per_atom": 1.6, "centre_eV": -7.64, "lower_mark_eV": -9.1, "upper_mark_eV": -1.9}, "Sn 5p": {"electrons_per_atom": 2.9, "centre_eV": -3.22, "lower_mark_eV": -5.9, "upper_mark_eV": -0.4}}, "states_at_the_fermi_level_per_eV_per_atom": 0.54, "mean_states_per_eV_per_atom_in_ranges_from_the_fermi_level": {"−1.5 to 0 eV": 0.76, "−0.3 to 0 eV": 0.51, "0 to 0.3 eV": 0.66, "0 to 1.5 eV": 0.48}, "shares_at_the_fermi_level_percent": {"Sn 5p": 34, "Pt 5d": 21, "Ba 5d": 17, "Ni 3d": 15, "Sn 5s": 2, "the rest": 10}, "states_at_the_fermi_level_per_eV_per_atom_of_its_element": {"Ba 5d": 0.47, "Ni 3d": 0.8, "Pt 5d": 0.29, "Sn 5s": 0.04, "Sn 5p": 0.61}}, "ground_state": {"method": "r²SCAN", "program": "our DFT code", "energy_above_hull_meV_per_atom": 106, "magnetic_order": "ferromagnetic", "kind_of_order_is_decided_in_this_method": false}, "notes_on_the_results": {"notes": ["Within 1.5 eV of the Fermi level the density of states, per eV and atom and averaged over about 0.1 eV, is highest (1.07) at −1.30 eV. Within 1.5 eV of the Fermi level it is lowest (0.33) at +1.30 eV.", "The remaining notes are on the crystal's structure and ground state.", "The magnetic order is undecided, since an order that lay near or below parallel spins in rougher runs has no final run on this structure.", "A distortion to a lower symmetry shifts atoms by up to 0.04 Å, which is averaged out in the structure that is given."]}, "run_times": {"this_property": ["Our DFT code, r²SCAN single point with density of states, 2 runs (20 atoms, 128 k-points, 896-point k-mesh for the density of states, spin-polarised): 14 to 19 min each on 16 vCPUs (Intel Xeon).", "Of these, the runs added for the analysis of the shells (methods run: r²SCAN) used 3.7 vCPU-hours.", "Of these, the runs added for the analysis of the Fermi level (methods run: r²SCAN) used 5.0 vCPU-hours.", "A calculation may also rest on runs that weren't added for it."]}}